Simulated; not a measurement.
{"formula": "YMn6Ge6", "space_group": "P6/mmm", "property": "orbital make-up of the electronic states", "method": {"name": "r²SCAN, with Löwdin's projections of the states", "program": "our DFT code", "known_error": "In our tests on 61 crystals, our DFT code and VASP agreed within 0.05 eV on a centre and 1 point on a share nine times in ten, but another choice of orbitals often changes a share by 10 to 60% of itself, and typically moves a centre by 0.1 eV, or by 0.3 for an early metal's d and 0.7 for a metal's p."}, "notes": ["Our DFT code projects the states on free atoms' orbitals, made orthogonal by Löwdin's method, and our own script averages over energy, so counts and shares are approximate.", "A shell's centre is the mean energy of the middle 80% of its filled states, over all its element's atoms, and its marks are the means around their 10% and 90% points. Its count includes its share of the bonds, so a formally empty shell has one too.", "Energies are from the Fermi level, and states are counted down to −12 eV, or −17 for Y 4d, Ge 4s and Ge 4p. A shell may have gaps between its marks, so its centre is a mean and needn't be a level. Weight in a distant band can pull a mark far out, and the centre too.", "Densities of states are of both spins, and are converged to about 5%, except beside narrow peaks and in dips. Those at the Fermi level are averaged over about 0.1 eV, so beside a steep edge they take in its tail.", "The rest of the states lies in shells that aren't named, such as most elements' outer s, or in no orbital, as between the atoms. Most metals' empty p shells aren't projected on, so their neighbours' counts and shares take in part of that weight.", "The d shell of Y is wide enough to take in part of the neighbours' states, so its weight in the filled states and at the Fermi level can be too high.", "The remaining notes are on the crystal's structure and ground state.", "r²SCAN can give a metal moments that are too large, or that the real one lacks, and can choose the wrong order."], "structure": {"cell": {"a": 5.183, "c": 8.145}, "sites": [["Y", "1a", 0, 0, 0], ["Mn", "6i", 0.5, 0, 0.2517], ["Ge", "2c", "1/3", "2/3", 0], ["Ge", "2d", "1/3", "2/3", 0.5], ["Ge", "2e", 0, 0, 0.3448]], "relaxed_in": "r²SCAN", "starting_structure": "a calculated one from the Materials Project"}, "values": {"filled_shells": {"Y 4d": {"electrons_per_atom": 2.4, "centre_eV": -3.08, "lower_mark_eV": -8.8, "upper_mark_eV": -0.5}, "Mn 3d": {"electrons_per_atom": 5.9, "centre_eV": -2.08, "lower_mark_eV": -4.3, "upper_mark_eV": -0.7}, "Ge 4s": {"electrons_per_atom": 1.4, "centre_eV": -8.96, "lower_mark_eV": -11.3, "upper_mark_eV": -4.4}, "Ge 4p": {"electrons_per_atom": 2.9, "centre_eV": -3.52, "lower_mark_eV": -7.4, "upper_mark_eV": -1.1}}, "states_at_the_fermi_level_per_eV_per_atom": 0.26, "mean_states_per_eV_per_atom_in_ranges_from_the_fermi_level": {"−1.5 to 0 eV": 0.91, "−0.3 to 0 eV": 0.36, "0 to 0.3 eV": 0.32, "0 to 1.5 eV": 0.49}, "shares_at_the_fermi_level_percent": {"Mn 3d": 69, "Ge 4p": 18, "Y 4d": 8, "Ge 4s": 1, "the rest": 5}, "states_at_the_fermi_level_per_eV_per_atom_of_its_element": {"Y 4d": 0.25, "Mn 3d": 0.38, "Ge 4s": 0.008, "Ge 4p": 0.099}}, "ground_state": {"method": "r²SCAN", "program": "our DFT code", "energy_above_hull_meV_per_atom": 36, "magnetic_order": "antiferromagnetic"}, "notes_on_the_results": {"notes": ["Within 1.5 eV of the Fermi level the density of states, per eV and atom and averaged over about 0.1 eV, is highest (1.39) at −0.85 eV. Within 1.5 eV of the Fermi level it is lowest (0.26) at the Fermi level."]}, "run_times": {"this_property": ["Our DFT code, r²SCAN single point with density of states (26 atoms, 192 k-points, 900-point k-mesh for the density of states, spin-polarised): 62 s on 16 vCPUs (AMD EPYC)."]}}